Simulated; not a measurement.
{"formula": "La2Rh4PtAs3", "space_group": "P-4m2", "property": "relaxed structure and formation energy", "method": {"name": "r²SCAN", "program": "dft", "known_error": "On compounds other than oxides and halides in our tests, it missed measured formation enthalpies by 0.06 eV per atom and volumes by 1.6% on average. Its competing phases and elements may have used any of our builds. Put on one zero, their energies agreed within 0.13 meV per atom in nine of ten, but about one magnetic run in fifty ended in another state."}, "notes": ["DFT took every step of the relaxation. No distortion of lower symmetry was looked for, except any that an order of spins or orbitals brings, so the crystal may be unstable against one.", "The values with spin–orbit coupling rest on a further run, with no atom moved. All the others leave it out.", "The hull is built from a list of measured and predicted phases of these elements, in the same method. Most of those were relaxed by a learned potential and then loosely by DFT, which in a few left the potential's cell as it was.", "In our tests the cohesive energies of 22 transition metals missed by 0.4 eV per atom on average, and a compound carries its elements' errors in proportion.", "The states at the Fermi level are averaged over about 0.1 eV.", "A label such as Rh1 counts that element's sites, in the structure's order.", "The formation energy is relative to double hcp La, fcc Rh, fcc Pt and black As (not its usual form).", "Our list of phases has no other structure of this formula, so none was compared."], "values": {"formation_energy_eV_per_atom": -0.932, "energy_above_hull_meV_per_atom": 103, "cohesive_energy_eV_per_atom": 5.32, "band_gap_eV": 0.0, "states_at_fermi_level_per_eV_per_atom": 0.43, "unenhanced_sommerfeld_coefficient_mJ_per_K2_per_mol_of_atoms": 1.02, "density_g_per_cm3": 9.9, "volume_Å3_per_atom": 18.61, "magnetic_order": "none", "formation_energy_with_spin_orbit_eV_per_atom": -0.923, "band_gap_with_spin_orbit_eV": 0.0, "states_at_fermi_level_with_spin_orbit_per_eV_per_atom": 0.44, "dimensions_of_bonding": 3, "is_polar": false, "nearest_neighbours_Å": {"Rh–As": 2.36, "Rh–Pt": 2.74, "La–Rh": 2.99}, "neighbours": {"La": "8 Rh (4 at 2.99 and 4 at 3.62 Å), 2 Pt at 3.30 Å and 6 As at 3.30 Å", "Rh1 and Rh2": "4 As at 2.47 Å, 4 Rh at 2.89 Å and 4 La at 3.62 Å [RhAs₄ tetrahedron]", "Rh3": "3 As (1 at 2.36 and 2 at 2.74 Å), 2 Pt at 2.74 Å and 4 La at 2.99 Å", "Pt": "4 Rh at 2.74 Å, 4 As at 2.89 Å and 4 La at 3.30 Å", "As1": "4 Rh at 2.74 Å, 4 Pt at 2.89 Å and 4 La at 3.30 Å [AsRh₄Pt₄La₄ cuboctahedron]", "As2": "5 Rh (1 at 2.36 and 4 at 2.47 Å) and 4 La at 3.30 Å"}, "lowest_mixture_of_other_formulas": [{"formula": "LaRh3As2", "space_group": "C2/m", "share_of_atoms": 0.768, "formation_energy_eV_per_atom": -0.96, "structure_is_from": "Alexandria"}, {"formula": "LaPtAs", "space_group": "P6_3/mmc", "share_of_atoms": 0.108, "formation_energy_eV_per_atom": -1.473, "structure_is_by_analogy": true}, {"formula": "La7Pt16", "space_group": "I-42m", "share_of_atoms": 0.092, "formation_energy_eV_per_atom": -1.148, "structure_is_by_analogy": true}, {"formula": "LaRh2As", "space_group": "Cmcm", "share_of_atoms": 0.032, "formation_energy_eV_per_atom": -1.006, "structure_is_by_analogy": true}], "energy_above_that_mixture_meV_per_atom": 103}, "structure": {"cell": {"a": 4.085, "c": 11.152}, "sites": [["La", "2g", 0, 0.5, 0.2676], ["Rh", "1a", 0, 0, 0], ["Rh", "1b", 0.5, 0.5, 0], ["Rh", "2g", 0, 0.5, 0.6643], ["Pt", "1c", 0.5, 0.5, 0.5], ["As", "1d", 0, 0, 0.5], ["As", "2g", 0, 0.5, 0.8756]], "relaxed_in": "r²SCAN", "before_relaxation": {"source": "a calculated one from the Alexandria database", "space_group": "P-4m2", "cell": {"a": 4.103, "c": 11.253}, "sites": [["La", "2g", 0, 0.5, 0.2671], ["Rh", "1a", 0, 0, 0], ["Rh", "1b", 0.5, 0.5, 0], ["Rh", "2g", 0, 0.5, 0.6633], ["Pt", "1c", 0.5, 0.5, 0.5], ["As", "1d", 0, 0, 0.5], ["As", "2g", 0, 0.5, 0.8749]]}}, "notes_on_the_results": {"notes": ["Through its 6 As, La shares faces with 2 La, edges with 2 La, 9 Rh and 2 Pt, and corners with 8 La (La–As–La 122 to 128°), 10 Rh and 4 Pt. Through their 4 As, Rh1 and Rh2 each share edges with 4 La and 4 Rh, and corners with 8 La and 8 Rh (Rh–As–Rh 112 to 124°). Through its 3 As, Rh3 shares edges with 5 La and 2 Pt, and corners with 2 La, 10 Rh (Rh–As–Rh 96 to 124°) and 4 Pt. Through its 4 As, Pt shares edges with 4 La, 4 Rh and 4 Pt, and corners with 8 La, 8 Rh and 4 Pt (Pt–As–Pt 180°).", "No lower state came from starting with parallel spins."]}, "run_times": {"relaxation_and_ground_state": ["The learned potential PET-MAD, first guess at the structure, which DFT may not use (10 atoms): 11 s on 4 vCPUs (AMD EPYC).", "r²SCAN single point, 16 runs (10 atoms): from 13 s (196 k-points, light settings) to 50 s (196 k-points, spin-polarised, light settings) on 4 vCPUs (Intel Xeon), summing to 8.5 min.", "r²SCAN single point, 2 runs (20 atoms, spin-polarised, light settings): 17 s (98 k-points) and 21 s (108 k-points) on 16 vCPUs (AMD EPYC).", "r²SCAN relaxation, 3 runs (10 atoms): from 21 s (100 k-points, 5 steps) to 42 s (196 k-points, 7 steps) on 4 vCPUs (Intel Xeon), summing to 98 s.", "r²SCAN single point with band energies (10 atoms, 256 k-points, bands at 115 k-points): 10 s on 16 vCPUs (AMD EPYC).", "r²SCAN single point with density of states (10 atoms, 147 k-points, 1,176-point k-mesh for the density of states): 43 s on 4 vCPUs (Intel Xeon).", "r²SCAN+SOC single point with density of states (10 atoms, 147 k-points, 1,176-point k-mesh for the density of states): 24 s on 16 vCPUs (AMD EPYC).", "Together these used 63 vCPU-minutes."]}}